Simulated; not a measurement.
{"formula": "Bi9Si6O26", "space_group": "P1", "property": "band gap", "method": {"name": "HSE06, without phonons or spin–orbit coupling, but for the values that name the coupling", "program": "dft", "known_error": "We have no test on such magnets, and in our tests on 44 magnetic insulators of 3d metals HSE06 missed the measured gap by 0.7 eV on average."}, "notes": ["The least direct gap is taken within one spin.", "That is with the moments along c, and is only an estimate, since a magnet's band edges may be other states in the two methods.", "Coordinates of k are in the reciprocal axes of the conventional cell.", "The remaining notes are on the crystal's structure and ground state.", "r²SCAN can choose the wrong magnetic order, or give one to a crystal that really has none."], "caution": "The crystal's structure or ground state is in some doubt; see the notes after the results.", "values": {"band_gap_eV": 1.92, "gap_type": "indirect", "valence_top_at": "zone-boundary point k = (0.5, 0, 0.5)", "conduction_bottom_at": "Γ", "least_direct_gap_eV": 2.02, "least_direct_gap_at": "zone-boundary point k = (0.5, 0, 0)", "band_gap_with_spin_orbit_eV": 1.93, "sizes_of_the_largest_moments_within_atomic_spheres_μB": {"O": 0.54}}, "structure": {"cell": {"a": 7.26, "b": 9.574, "c": 9.589, "alpha": 60.84, "beta": 89.55, "gamma": 89.45}, "sites": [["Bi", "1a", 0, 0, 0], ["Bi", "1a", 0.0021, 0.4559, 0.7527], ["Bi", "1a", 0.1816, 0.8718, 0.6765], ["Bi", "1a", 0.475, 0.9648, 0.2284], ["Bi", "1a", 0.4817, 0.4635, 0.9967], ["Bi", "1a", 0.4876, 0.2439, 0.7264], ["Bi", "1a", 0.6657, 0.8974, 0.6462], ["Bi", "1a", 0.7484, 0.5526, 0.3221], ["Bi", "1a", 0.9933, 0.2293, 0.2239], ["Si", "1a", 0.4393, 0.243, 0.3638], ["Si", "1a", 0.4446, 0.6041, 0.583], ["Si", "1a", 0.4477, 0.8232, 0.01], ["Si", "1a", 0.939, 0.6282, 0.961], ["Si", "1a", 0.9406, 0.843, 0.3883], ["Si", "1a", 0.945, 0.1964, 0.6075], ["O", "1a", 0.0014, 0.0908, 0.5199], ["O", "1a", 0.0021, 0.7541, 0.5763], ["O", "1a", 0.0406, 0.2407, 0.9873], ["O", "1a", 0.0864, 0.9861, 0.2818], ["O", "1a", 0.0921, 0.1525, 0.7523], ["O", "1a", 0.1125, 0.5698, 0.888], ["O", "1a", 0.2729, 0.2858, 0.2342], ["O", "1a", 0.2781, 0.912, 0.0535], ["O", "1a", 0.2853, 0.4678, 0.6785], ["O", "1a", 0.4166, 0.7197, 0.3957], ["O", "1a", 0.4293, 0.3281, 0.4737], ["O", "1a", 0.4319, 0.6344, 0.0761], ["O", "1a", 0.447, 0.0479, 0.4791], ["O", "1a", 0.4578, 0.7092, 0.6764], ["O", "1a", 0.4606, 0.9173, 0.8146], ["O", "1a", 0.5649, 0.2153, 0.956], ["O", "1a", 0.6136, 0.3153, 0.2379], ["O", "1a", 0.6193, 0.8575, 0.0993], ["O", "1a", 0.6227, 0.4837, 0.6161], ["O", "1a", 0.7397, 0.9277, 0.3769], ["O", "1a", 0.7408, 0.1328, 0.6862], ["O", "1a", 0.7539, 0.5849, 0.8935], ["O", "1a", 0.9361, 0.7243, 0.3154], ["O", "1a", 0.9395, 0.5388, 0.1516], ["O", "1a", 0.9429, 0.3846, 0.4883], ["O", "1a", 0.9662, 0.8231, 0.873]], "relaxed_in": "r²SCAN", "starting_structure": "a calculated one from the Materials Project"}, "ground_state": {"method": "r²SCAN", "program": "dft", "energy_above_hull_meV_per_atom": 82, "band_gap_eV": 0.96, "band_gap_with_spin_orbit_eV": 0.97, "magnetic_order": "ferromagnetic", "kind_of_order_is_decided_in_this_method": false}, "notes_on_the_results": {"notes": ["Both edges belong to the minority spin.", "The gap with spin–orbit coupling is HSE06's, plus the 0.01 eV that the coupling adds to the gap in r²SCAN on this structure.", "The remaining notes are on the crystal's structure and ground state.", "The crystal's relaxation began in space group P3 with 41 atoms in the primitive cell, and didn't keep that symmetry.", "The magnetic order is undecided, since the lowest states are too close to rank with confidence.", "The gap depends on the order: in r²SCAN and on the same k-points, another state, with opposed spins and no net moment, has a gap that is 0.05 eV wider."]}, "run_times": {"this_property": ["HSE06 single point with band energies (41 atoms, 18 k-points, bands at 6 k-points, spin-polarised): 3.3 min on 32 vCPUs (AMD EPYC)."]}}